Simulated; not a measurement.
{"formula": "Cu2ZnGeSe4", "space_group": "I-42m", "property": "lattice thermal conductivity", "of": {"temperature_K": 600}, "method": {"name": "the phonons' Boltzmann equation with three-phonon, four-phonon and isotope scattering but none by electrons, and wave-like tunnelling between branches, on forces from r²SCAN", "program": "The DFT code, phono3py 4.13 and FourPhonon 1.3, with our own scripts for the force constants", "known_error": "In our tests near 300 K, some in PBEsol, crystals that were too anharmonic for this method or had imaginary modes came out at 0.3 to 4 times the measured value."}, "notes": ["The crystal is taken as perfectly ordered, and any mixing of its elements on one kind of site, as in a solid solution, would usually lower the conductivity, and greatly if their masses differ widely.", "In r²SCAN the crystal has no gap, or one of under 0.1 eV. Heat that electrons carry, which is most of a good metal's, is left out, and so is their scattering of phonons. In our test, InAs, InSb and black phosphorus, whose calculated gaps are under 0.1 eV, came within 13% of their measured conductivities. Cu, TiC and θ-TaN came within 15% of the lattice's part in published calculations that have that scattering, but W was 4 times as high. Al was about 2 to 3.5 times as high as published even without it. TiN, HfN, TaC and NbC, which were checked for their high values, were 4 to 9 times as high as published lattice parts.", "The supercells' electrons are smeared by 0.2 eV, which weakens any anomaly that comes from the Fermi surface.", "Wavevectors q are in the reciprocal axes of the conventional cell.", "The remaining notes are on the crystal's structure and ground state.", "Another structure of this formula, one from our own calculations in space group I-4, lies 5 meV per atom below the crystal.", "r²SCAN puts Cu's and Ag's filled d levels too high, so such a compound's gap is typically 0.6 to 1.1 eV too narrow, and can close."], "caution": "Some of these results are doubtful; see the notes after them.", "structure": {"cell": {"a": 5.58, "c": 11.187}, "sites": [["Cu", "4d", 0, 0.5, 0.25], ["Zn", "2a", 0, 0, 0], ["Ge", "2b", 0, 0, 0.5], ["Se", "8i", 0.2451, 0.2451, 0.3709]], "relaxed_in": "r²SCAN", "starting_structure": "a calculated one from the Materials Project"}, "values": {"conductivity_W_per_m_K": null}, "ground_state": {"method": "r²SCAN", "program": "dft", "energy_above_hull_meV_per_atom": 8, "magnetic_order": "none"}, "notes_on_the_results": {"notes": ["The conductivity isn't settled, since in displacements as large as thermal motion's at 600 K the cubic forces are 30.6% of the harmonic ones, and we trust force constants of the lattice at rest only up to 30%. Its phonons' widths are on average 5.6% of their frequencies. The fitted force constants give no imaginary phonon.", "The solution itself came to 3.09 W/(m K), as a mean over directions. That and the figures below may be far off, and count as no values. In our tests, crystals that were too anharmonic mostly came out at 0.4 to 0.9 times their measured conductivities, but CuI at 4 times. The force constants were fitted to the forces in 140 randomly displaced supercells, without the long-range forces of Born charges, which need a gap.", "By direction, the solution came to 3.22 W/(m K) in the plane of a and b, and 2.83 along c.", "The heat capacity is 1.88 MJ/(m³ K). In displacements as large as classical thermal motion's, the cubic forces are 31% of the harmonic ones. The strongest bonds set that figure, which says little of a loosely held atom. Over all the modes, most of which carry little heat, the phonons' widths are on average 5.6% of their frequencies, and would be 3.7% without four-phonon scattering. Four-phonon collisions make 25% of the scattering of those that carry the heat.", "Half of the heat is carried by phonons below 32 cm⁻¹, and nine tenths below 81, in a spectrum that reaches 275 and whose widest gap runs from 217 to 245. Half is carried by free paths of over 76 nm, in modes that hold 0.43% of the heat capacity. Half is carried by phonons that are faster than 2.4 km/s, and half by those that live longer than 29 ps. These medians follow whichever modes still carry the heat, so more scattering can raise them.", "By frequency, in steps of 20 cm⁻¹ from zero, the shares of the heat are 17, 50, 17, 6, 5 and 3%, with 2% above 120. By branch, counted from the lowest at each wavevector, the first 6 carry 33, 26, 25, 1, 1 and 3%, and the other 18 together 10%.", "These are the 8 modes with the largest shares of the heat on this mesh of 1,210 wavevectors, each with its number of equivalent wavevectors, its frequency, speed and lifetime, and their joint share: branch 3 at q = (1/11, 0, 0), ×4, 22 cm⁻¹, 4.1 km/s, 94 ps, 7.4%; branch 3 at q = (1/11, 0, 1/5), ×8, 36 cm⁻¹, 4.3 km/s, 28 ps, 4.5%; branch 1 at q = (1/11, 0, 1/5), ×8, 14 cm⁻¹, 1.8 km/s, 130 ps, 3.6%; branch 3 at q = (0, 0, 1/5), ×2, 24 cm⁻¹, 4.1 km/s, 78 ps, 3.5%; branch 1 at q = (1/11, 0, 0), ×4, 14 cm⁻¹, 2.6 km/s, 98 ps, 3.2%; branch 2 at q = (1/11, 0, 0), ×4, 15 cm⁻¹, 2.6 km/s, 100 ps, 3.2%; branch 2 at q = (1/11, 0, 1/5), ×8, 21 cm⁻¹, 2.6 km/s, 48 ps, 2.7%; branch 3 at q = (1/11, 1/11, 0), ×4, 35 cm⁻¹, 4.3 km/s, 33 ps, 2.6%. The modes nearest Γ also stand for the longer waves that the mesh misses, so their shares, and those of the lowest frequencies, depend on the mesh. The four-phonon rates are sampled at random, so the lifetime and share of a mode that is scattered mostly that way can be far off.", "It would be 34% higher without four-phonon scattering, 1% higher with one isotope of each element, and 1% lower by relaxation times, which treat every collision as resisting the flow. Tunnelling between modes gives 6% of it, or 0.17 W/(m K), which is left out of the shares of the heat above. Tunnelling isn't calculated again for any figure in grains, with one isotope or without four-phonon scattering. Our own correction for the longest sound waves, which phono3py's mesh samples poorly, gives 16% of the conductivity. In grains of 100 nm, whose walls scatter every phonon, it is 1.79 W/(m K), or 58% as much.", "At 600 K its phonons are strongly damped. Heat then also shifts their frequencies, which is left out, and can change the value by a third or more.", "A separate calculation of its harmonic spectrum, by frozen waves, found no imaginary mode at its own wavevectors."]}, "run_times": {"this_property": ["Drawing of randomly displaced supercells: 1 s on 4 vCPUs (AMD EPYC).", "r²SCAN single point, 144 runs: from 14 s (24 atoms, 48 k-points) to 64 s (40 atoms, 60 k-points) on 16 vCPUs (AMD EPYC), summing to 70 min.", "phono3py and FourPhonon, phonon Boltzmann transport with three-phonon scattering and randomly sampled four-phonon processes, after a fit of force constants to given forces (8 atoms, 1,210 three-phonon q-points): 3.3 min on 16 vCPUs (AMD EPYC).", "Together these used 20 vCPU-hours."]}}